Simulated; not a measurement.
{"formula": "Na4CoO4", "space_group": "P-1", "property": "surface energy and band edges", "of": {"face": "(1 0 -1)", "termination": "Na, with NaO at 0.88 Å beneath it as cut"}, "method": {"name": "r²SCAN+U (U = 2.3 eV on Co) on a slab, with HSE06 for the band edges that are marked so", "program": "dft", "known_error": "Magnets with a gap are untested, and on ten faces of other crystals ionisation energies were on average 0.8 eV too low in r²SCAN and 0.4 eV off in HSE06, and up to 1.7 and 1.1 too low. No slab in those tests had a U."}, "notes": ["The slab was started in the crystal's magnetic order, and no other was tried at the face.", "The moments are sizes, for each element's outermost atoms, however deep those lie. Each is within a sphere whose radius is about 0.4 of its atom's shortest bond, so a change in that bond at the face changes the value by that alone.", "The cut isn't flat, but goes round some atoms.", "The cut breaks 21.4 Na–O (2.30 to 3.00 Å) bonds per nm², for the two new faces together.", "With a U, the d or f electrons at a face may have several states, and no other was sought.", "The slab is bare and stoichiometric. A learned potential (PET-OMat) chose its cut and starting positions, from which r²SCAN+U relaxed it, with its middle held. A reconstruction may have been missed.", "The remaining notes are on the crystal's structure and ground state.", "In our tests on oxides, the gap in r²SCAN with a U missed measured ones by 0.5 eV on average, and was about as often too wide as too narrow.", "r²SCAN+U can choose the wrong magnetic order, or give one to a crystal that really has none."], "caution": "Some of these results are doubtful; see the notes after them.", "values": {"surface_energy_J_per_m2": 0.55, "ionisation_energy_eV": 3.76, "electron_affinity_eV": 1.82, "ionisation_energy_hse06_eV": 4.59, "electron_affinity_hse06_eV": 1.34, "gap_at_face_eV": 1.95, "tensile_surface_stress_averaged_over_directions_N_per_m": 0.1, "outer_atoms_move_out_from_slab_middle_A": {"Na": -0.83}, "moment_within_spheres_of_topmost_atoms_μB": {"O": 0.41, "Co": 2.97}, "their_moment_within_spheres_in_the_crystal_μB": {"O": 0.36, "Co": 2.99}}, "structure": {"cell": {"a": 5.656, "b": 5.673, "c": 8.595, "alpha": 71.4, "beta": 80.84, "gamma": 68.28}, "sites": [["Na", "2i", 0.2318, 0.4789, 0.0698], ["Na", "2i", 0.2488, 0.2382, 0.4863], ["Na", "2i", 0.244, 0.6002, 0.6802], ["Na", "2i", 0.2582, 0.0516, 0.8971], ["Co", "2i", 0.2199, 0.843, 0.2543], ["O", "2i", 0.0223, 0.1664, 0.1386], ["O", "2i", 0.0265, 0.6337, 0.3041], ["O", "2i", 0.3539, 0.8458, 0.4279], ["O", "2i", 0.4757, 0.7061, 0.1174]], "relaxed_in": "r²SCAN+U (U = 2.3 eV on Co)", "starting_structure": "a calculated one from the Open Quantum Materials Database", "slab": {"atoms": 180, "thickness_A": 21.6, "surface_cell": {"a": 9.93, "b": 11.35, "gamma": 85.2}}}, "ground_state": {"method": "r²SCAN+U", "program": "dft", "energy_above_hull_meV_per_atom": 0, "magnetic_order": "antiferromagnetic"}, "notes_on_the_results": {"notes": ["Relaxing moves Na atoms by up to 2.2 Å, so the values are of a face that has rearranged, and may no longer end as it was cut.", "Another cut of this face gives 0.57 J/m²."]}, "run_times": {"this_property": ["The learned potential PET-OMat, first guess at the structure, which DFT may not use (36 atoms): 8 s on 4 vCPUs (Intel Xeon).", "The learned potential PET-OMat, screening and relaxations of candidate slabs, 6 runs: from 10 s (at most 96 atoms) to 9.3 min (at most 200 atoms, 12 faces) on 16 vCPUs, summing to 20 min.", "r²SCAN+U relaxation in a fixed cell, 8 runs (4 k-points, spin-polarised, cell with vacuum): from 67 s (108 atoms, 4 steps) to 4.8 min (180 atoms, 5 steps) on 16 vCPUs (AMD EPYC), summing to 22 min.", "r²SCAN+U single point, 15 runs (spin-polarised): from 20 s (36 atoms, 24 k-points) to 4.8 min (180 atoms, 6 k-points, cell with vacuum) on 16 vCPUs (AMD EPYC), summing to 27 min.", "r²SCAN+U single point with band energies, 5 runs (spin-polarised): from 16 s (36 atoms, 20 k-points, bands at 1 k-point) to 8.3 min (180 atoms, 6 k-points, bands at 14 k-points, cell with vacuum) on 16 vCPUs (AMD EPYC), summing to 28 min.", "HSE06 single point with band energies (36 atoms, 20 k-points, bands at 2 k-points, spin-polarised): 56 s on 32 vCPUs (AMD EPYC).", "HSE06 single point, 4 runs (108 atoms, 4 k-points, spin-polarised, cell with vacuum): 9.7 to 12 min each on 16 vCPUs (AMD EPYC), summing to 42 min.", "Together these used 38 vCPU-hours.", "These runs were for 4 cuts of its faces together."]}}